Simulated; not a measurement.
{"formula": "ZnAs", "space_group": "Pbca", "property": "an insulator's quasiparticle gap, as photoemission measures it", "method": {"name": "G₀W₀, starting from the crystal as relaxed in r²SCAN", "program": "dft", "settings": {"start": "r²SCAN"}, "as_run": ["G₀W₀ from r²SCAN, by the DFT code, on the structure that r²SCAN relaxed in the DFT code, with the screening's full dependence on frequency and without spin–orbit coupling or phonons."], "by_quantity": ["band gap, least direct gap: G₀W₀ from r²SCAN"], "in_general": "One step of many-body perturbation theory corrects a starting functional's band edges for screened exchange and correlation. Excitons, phonons and spin–orbit coupling, which usually lower absorption edges, are left out. Started from r²SCAN it averaged 0.1 eV above 24 simple solids' measured gaps, and started from HSE06 0.3, scattering by 0.2. From r²SCAN, shallow filled d levels left gaps too narrow, by 1.4 eV in CuCl and 0.5 in ZnO, probably partly because our basis is incomplete. The DFT code calculates the quasiparticle levels. Our own scripts extrapolate them in plane waves and k-points, interpolate the corrections onto the crystal's denser bands, and for heavy atoms may estimate spin–orbit coupling from its effect in r²SCAN."}, "notes": ["G₀W₀ from r²SCAN, by the DFT code, on the structure that r²SCAN relaxed in the DFT code, with the screening's full dependence on frequency and without spin–orbit coupling or phonons."], "caution": "Some of these results are doubtful; see the notes after them.", "structure": {"cell": {"a": 5.676, "b": 7.24, "c": 7.563}, "sites": [["Zn", "8c", 0.0361, 0.1149, 0.1333], ["As", "8c", 0.1367, 0.5738, 0.8991]], "relaxed_in": "r²SCAN", "starting_structure": "a measured one from the Crystallography Open Database"}, "values": {"band_gap_by_G₀W₀_from_r²SCAN_in_eV": 0.88, "least_direct_gap_by_G₀W₀_from_r²SCAN_in_eV": 1.33, "excess_of_the_least_direct_gap_over_the_band_gap_by_G₀W₀_from_r²SCAN_in_eV": 0.44}, "notes_on_the_results": {"notes": ["Band gap by G₀W₀: 0.88 eV, indirect, from a point near k = (0.45, 0, 0) to a point near k = (0.28, 0.24, 0.12). At their nearest, the two edges' k-points lie 0.30 Å⁻¹ apart. The least direct gap is 1.33 eV, at a point near k = (0.47, 0, 0). Here k is in the reciprocal axes of the conventional cell.", "In r²SCAN, G₀W₀'s two edge states lie 0.62 eV apart. With bare exact exchange in place of r²SCAN's exchange and correlation they would lie 5.6 eV apart, so screening takes back 4.7 eV. The quasiparticles' weights Z are 0.77 at the top and 0.78 at the bottom.", "Convergence: 16 k-points, with the screening and the empty bands cut off at 100 eV, give an unconverged 0.86 eV. Extrapolating the mesh, from 8 and 16 points, changes that by −0.01 eV. Extrapolating the basis, by runs with harder PAW files and cutoffs of up to 260 eV on a coarser mesh, and by a remainder that is fitted to higher cutoffs in small cells, changes it by +0.04 eV. An edge lies between the mesh's points, where the correction is interpolated. The numerical error is about ±0.08 eV, mostly from carrying the basis's effect from the coarser mesh to the edge states.", "Spin–orbit coupling changes r²SCAN's gap by under 0.02 eV."], "on_the_method": {"caveats": ["An edge lies between the mesh's points, where the correction is interpolated. The numerical error is about ±0.08 eV, mostly from carrying the basis's effect from the coarser mesh to the edge states."], "uncertainty_of_the_calculation": {"band gap": "0.08 eV"}}}, "run_times": {"this_calculation": ["G₀W₀@r²SCAN quasiparticle energies with their ground state, 4 runs (16 atoms): from 8 s (2 k-points, 814 bands, 100 eV screening cutoff) to 30 s (2 k-points, 1,636 bands, 165 eV screening cutoff) on 4 vCPUs (AMD EPYC), summing to 71 s.", "G₀W₀@r²SCAN quasiparticle energies with their ground state, 2 runs (16 atoms): 30 s (16 k-points, 814 bands, 100 eV screening cutoff) and 45 s (2 k-points, 3,099 bands, 260 eV screening cutoff) on 16 vCPUs (AMD EPYC).", "r²SCAN single point with band energies, 2 runs (16 atoms, 72 k-points): 8 s (bands at 2 k-points) and 9 s (bands at 5 k-points) on 4 vCPUs (AMD EPYC).", "r²SCAN+SOC single point with band energies (16 atoms, 48 k-points, with a search for the band edges over many further k-points): 47 s on 16 vCPUs (AMD EPYC).", "Together these used 38 vCPU-minutes."]}}